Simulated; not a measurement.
{"formula": "Sc6OsO12", "space_group": "R-3", "property": "Mössbauer parameters", "of": {"nucleus": "189Os"}, "method": {"name": "r²SCAN", "program": "dft", "known_error": "These runs use the DFT code's usual PAW data, as the ground state did."}, "notes": ["The parameters are for atoms at rest. Velocities are for the γ ray of 36.2 keV. The coupling is eQVzz, for the ground level's tabulated quadrupole moment Q of +860 mb (Stone, IAEA, INDC(NDS)-0833, 2021).", "The hyperfine field rests on the calculated magnetic order, leaves out its orbital and dipolar parts, which can be as large, and isn't given as a value. It has hardly been tested at this nucleus, and may be several times off.", "The isomer shift is against a source of ¹⁸⁹Ir, from the density at the nucleus by a straight line that is fitted to the measured shifts of 5 sites. So few sites, none of them in an alloy, make the known error itself unsure, and three of them are complex ions, which we calculated in salts of our own choice. We haven't compared this nucleus's calculated couplings with measured ones.", "Spin–orbit coupling is left out, which can move the gradients at and beside Os. In our tests it moved some heavy elements' by next to nothing, and Bi's in Bi₂Se₃ by over half.", "The gradients are those of the magnetic state, whose order, uneven filling of the orbitals or slight distortion can give a site a gradient or an asymmetry that the structure's symmetry forbids.", "The gradient at Os depends on how its open d shell is filled, which spin–orbit coupling, left out here, can change. In our tests on four salts of Fe with nearly degenerate d orbitals, the splittings were mostly 1.6 to 3 times too large.", "Where the asymmetry is near 1, the signs and Vzz's axis say little.", "The remaining notes are on the crystal's structure and ground state.", "The magnetic orders were compared without spin–orbit coupling, which is strong on Os, and can change which is lowest.", "r²SCAN can choose the wrong magnetic order, or give one to a crystal that really has none."], "caution": "The crystal's structure or ground state is in some doubt; see the notes after the results.", "values": {"sites": {"Os": {"isomer_shift_mm_per_s": -1.03, "quadrupole_coupling_mm_per_s": 11.98, "Vzz_1e21_V_per_m2": 16.8, "asymmetry": 0.93, "Vzz_axis": "at 55° to its shortest bond (to O)", "contact_hyperfine_field_T": null}}}, "structure": {"cell": {"a": 9.242, "c": 8.714}, "sites": [["Sc", "18f", 0.0337, 0.2494, 0.6401], ["Os", "3a", 0, 0, 0], ["O", "18f", 0.0255, 0.1864, 0.8814], ["O", "18f", 0.0247, 0.2174, 0.3948]], "relaxed_in": "r²SCAN", "starting_structure": "a calculated one from the Alexandria database"}, "ground_state": {"method": "r²SCAN", "program": "dft", "energy_above_hull_meV_per_atom": 0, "magnetic_order": "antiferromagnetic"}, "notes_on_the_results": {"notes": ["At Os the calculation gives a contact hyperfine field of size 67.0 T.", "By Löwdin's projections in the DFT code, Os's d orbitals hold 5.54 electrons, and dxy + dx²−y² − (dxz + dyz)/2 − dz² is +0.27, with z along the axis of Vzz. These counts move charge from anions to cations, so they compare only between sites with like neighbours, and to about 0.03 electron. A positive imbalance makes Vzz more positive, but uneven p orbitals, which aren't counted, often outweigh it.", "The remaining notes are on the crystal's structure and ground state.", "In its magnetic order, a distortion strains the crystal by up to 0.9% and shifts atoms by up to 0.05 Å, which is averaged out in the structure that is given.", "The ground state's band edges weren't searched for again with spin–orbit coupling, so its gap with that may be too wide.", "Without a U, the gap in r²SCAN of a compound with moments on an open d shell can be several times too narrow."]}, "run_times": {"this_property": ["r²SCAN single point with electric field gradients (38 atoms, 128 k-points, spin-polarised): 3.2 min on 16 vCPUs (Intel Xeon).", "r²SCAN single point (38 atoms, 128 k-points, spin-polarised): 59 s on 16 vCPUs (AMD EPYC).", "Together these used 67 vCPU-minutes."]}}